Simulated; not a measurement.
{"formula": "TiAs", "space_group": "P6_3/mmc", "property": "optical response and colour of a metal", "method": {"name": "r²SCAN", "program": "dft", "known_error": "In our tests on 21 metals, its reflectance near 633 nm missed the measured one by 4 percentage points in the median, but by 19 to 28 in copper, TiN and AuAl₂, and in an earlier test by 38 in VN."}, "notes": ["The spectrum is that of independent particles, without local fields or spin–orbit coupling. The free electrons' damping isn't calculated, but taken as 0.1 eV. The transitions between bands are smeared by 0.1 eV, and their lifetimes, which would smooth peaks and dips, are left out.", "A reflectance is a flat surface's at normal incidence, and the colour is that of its mirror reflection in daylight. They and ε are means over polarisations. The film is free-standing and has that mean ε, and the sunlight is AM1.5G. The sphere is far smaller than the wavelength, and a value for a range is a mean over photon energy. The dip is the lowest clear local minimum from 390 to 750 nm, and its place is only rough.", "The lowest plasmon is taken as the first energy at which ε₁ rises through zero with an ε₂ under 2, or under 5 if that zero is sharp. The strongest peak of energy loss can lie far higher. Over 8 eV ε₁ often grazes zero, so the plasmon can be many eV wide, and another zero could have counted. Its energy hasn't been tested against measurement."], "structure": {"cell": {"a": 3.642, "c": 12.029}, "sites": [["Ti", "4f", "1/3", "2/3", 0.6175], ["As", "2a", 0, 0, 0], ["As", "2c", "1/3", "2/3", 0.25]], "relaxed_in": "r²SCAN", "starting_structure": "a calculated one from the Materials Project"}, "values": {"unscreened_plasma_energy_of_free_electrons_eV": 2.62, "least_unscreened_plasma_energy_over_polarisations_eV": 2.09, "polarisation_of_plasmon_and_onset": "across c", "lowest_plasmon_eV": 19.52, "interband_onset_eV": null, "reflectance_percent": {"450 nm": 44, "550 nm": 45, "633 nm": 48, "650 nm": 48}, "permittivity_at_633_nm": {"ε1": 3.3, "ε2": 16}, "dip_in_reflectance": {"wavelength_nm": 470, "reflectance_percent": 43}, "interband_ε2": {"0.5 eV": 48, "0.75 eV": 40, "1 eV": 34, "1.25 eV": 33, "1.5 eV": 22, "2 eV": 16, "3 eV": 15, "5 eV": 8.7}, "colour_CIELAB": {"L*": 73, "a*": 1, "b*": 2, "C*": 3}, "sunlight_absorbed_by_an_opaque_piece_percent": 48, "daylight_through_a_10_nm_film_percent": 29, "width_of_hyperbolic_range_eV": 0.0, "absorption_of_a_small_sphere_in_water_um2_per_um3": {"400 to 700 nm": 14, "700 to 1350 nm": 5.5}, "mean_interband_ε2_from_800_to_2500_nm": 35}, "ground_state": {"method": "r²SCAN", "program": "dft", "energy_above_hull_meV_per_atom": 0, "magnetic_order": "none"}, "notes_on_the_results": {"notes": ["The free electrons' plasma energy is 2.62 eV (2.8 across c and 2.1 along c). The plasmon is given for light polarised across c, where the crystal conducts best. That polarisation's ε₁ first rises through zero at 0.57 eV, but with an ε₂ of 41 that is too damped to count as a plasmon. The lowest zero that is sharp, or has little loss, is the plasmon at 19.52 eV.", "For light polarised across c, the ε₂ of the transitions between bands is already over 1 at 0.3 eV, the lowest energy that is looked at, so no onset is given. A clear window, in which it stays under 1 just above the plasmon, is looked for only where the plasmon lies under 5 eV.", "At 633 nm, by axis, ε is 5.5 + 16i across c and −1.2 + 17i along c. Depending on the polarisation, it reflects 45% across c and 53% along c, a contrast of 8 points.", "The absorption of a small sphere of it in water has no strong, clear peak between 0.5 and 5 eV, but rises to 61 μm² per μm³ by 5 eV. The sphere's plasmon needs ε₁ near −3.5 and a small ε₂.", "From 1.14 eV to 2.19 eV, ε₁ is negative for one polarisation and positive for another, and that is the widest of several such stretches. But to count as hyperbolic it has to be larger in size than ε₂ in both, and no such range is 0.05 eV wide. Within that stretch it comes nearest at 1.23 eV, where ε is 6.0 + 28i across c and −10 + 46i along c."]}, "run_times": {"this_property": ["r²SCAN single point with independent-particle optics (8 atoms, 576 k-points, 62 empty bands): 18 min on 4 vCPUs (AMD EPYC)."]}}